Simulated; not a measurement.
{"formula": "SrBi2O6", "space_group": "P-31m", "property": "point defect", "of": {"defect": "W on Bi's site"}, "method": {"name": "r²SCAN supercell at one k-point, searched from several starting structures in PBEsol, relaxed in VASP, given its energies by single points in our DFT code, corrected for its size, and set against HSE06's band edges", "program": "VASP 6.6.1 for the supercells' structures, with our DFT code for their energies, our DFT code for the band edges and the permittivity, and pydefect 0.10.1 for the correction", "known_error": "Twenty donors' levels were 0.15 eV from measured ones on average, but the seven deeper than 0.1 eV were 0.4 off and the worst 1.4; formation energies were 0.5 eV off for Schottky and Frenkel pairs, nearly all in halides, and a like calculation of neutral oxygen vacancies was 0.8 eV off. All those tests but the oxygen vacancies' had VASP's energies for the supercells, and not our DFT code's. The cells weren't relaxed again in our DFT code, which would usually change the energies only slightly."}, "notes": ["Charges from +1 to −1 were calculated, in a supercell of 54 atoms whose images lie 9.6 Å apart. There, at one mean-value k-point, away from Γ, VASP relaxed eight defect structures with PBEsol, and then, with r²SCAN, the best at each charge that the defect held. A relaxation stops, often at its first step in the second functional, once it is predicted to gain under 4 meV more in the first or 8 meV in the second, and that gain is counted. One that runs out of steps may have up to 50 meV left. The size correction (after Kumagai and Oba) uses a static permittivity of 7.7 to 12.4 by axis.", "Where W has a partly filled d or f shell, its levels are less sure, since r²SCAN misplaces such a shell.", "Only the nearest neighbours are listed, so longer bonds may be left out. In such a compound of Bi, HSE06's gap may be too wide as well as too narrow, and the levels' depths err with it. The edges' error also passes into the formation energies of charged states, and of those with a shallow or localised carrier.", "The remaining notes are on the crystal's structure and ground state.", "The gap in r²SCAN is typically 20 to 30% too narrow, by our tests."], "caution": "Some of these results are doubtful; see the notes after them.", "structure": {"cell": {"a": 5.571, "c": 5.369}, "sites": [["Sr", "1a", 0, 0, 0], ["Bi", "2d", "1/3", "2/3", 0.5], ["O", "6k", 0.3706, 0, 0.2831]], "relaxed_in": "r²SCAN", "starting_structure": "a measured one from the Crystallography Open Database"}, "values": {"host_band_gap_eV": 2.77, "stable_charges": null, "transition_levels": [{"charges": "+1/0", "above_valence_band_eV": null, "below_conduction_band_eV": null}], "formation_energy_with_fermi_level_at_valence_band_top_eV": {"+1": -1.03, "0": null}, "formation_energy_with_fermi_level_in_mid_gap_eV": 0.35, "growth_for_these_energies": {"chemical_potentials_from_elements_at_0_K_eV": {"W": -10.33, "Bi": -3.3}, "in_equilibrium_with": ["the phases into which the crystal would decompose, in its place", "solid BiO₂ from the Materials Project", "solid Sr₂Bi₂O₇ (structure by analogy)", "solid SrWO₄ from the Materials Project"]}}, "ground_state": {"method": "r²SCAN", "program": "our DFT code", "energy_above_hull_meV_per_atom": 21, "magnetic_order": "none"}, "notes_on_the_results": {"notes": ["Aligned by the mean electrostatic potential, HSE06's valence-band top lies 0.83 eV below r²SCAN's, and its conduction-band bottom 0.21 eV above r²SCAN's, whose gap is 1.73 eV with the supercell's settings. These values leave out spin–orbit coupling, which widens the ground state's gap by 0.04 eV. Unless it is said below, a deep level stays put while those edges move, so its depth changes by that edge's shift.", "The formation energies and levels are from single points in our DFT code with r²SCAN, at the same k-point, on the structures that VASP relaxed: the perfect cell's and the defect's at charges of +1, 0 and −1. The elements' energies are our DFT code's too, as the chemical potentials are. The structures, the spins, the orbitals that decide which states count and the trapped electron's binding are VASP's. So are r²SCAN's own gap and band edges above.", "The level (+1/0) isn't settled: at a charge of 0, the search for a trapped electron found only one that has at most a quarter of its orbital on any one atom, and whose depth this method can't give. Such a carrier can still be a small polaron that one atom shares with its neighbours. By r²SCAN or r²SCAN+rVV10, with the self-interaction taken out, most that we examined had over two thirds of their orbital on seven atoms.", "At a charge of +1, it has 6 O at 1.93 Å, where Bi had 6 O at 2.11 Å. At a charge of −1, it has 6 O at 1.82 to 2.06 Å, where Bi had 6 O at 2.11 Å.", "By these energies the crystal can't form from O₂ at 1000 K and 1 bar (−1.10 eV for O), so, of the growths that its competing phases allow, the one that needs the least of that gas is taken, whether or not it is the best. These energies put the crystal 20 meV per atom above its competing phases of other formulas, which is within the functional's error, so it is taken as level with them, which narrows the chemical potentials' range or fixes them.", "These further numbers aren't settled. A state at a charge of 0 isn't counted, since a carrier might trap itself more deeply. If it is counted, then by r²SCAN's own states, at +1, 0 and −1, (+1/0) lies 0.15 eV below the conduction-band bottom, and (0/−1) lies 0.08 eV below the conduction-band bottom. At a charge of 0 the search for a trapped electron found one that is bound by 0.71 eV, but only 22% of it lies on its leading atom. The distortion that traps the electron costs 0.95 eV, so that its light would peak at 1.10 eV.", "At a charge of −1, but for the move of the conduction-band bottom to HSE06's, electrons are bound hardly more deeply than in the perfect crystal, if at all, and may lie on the host. So that charge isn't counted. Whether a charge more negative than 0 is stable isn't known, since that turns on an energy that this method can't give.", "These numbers aren't settled, and are only for information. The charges that came out stable are +1 and −1. With the Fermi level at the valence-band top, the formation energy came out at 1.68 eV or less at a charge of 0 and 4.28 eV at −1. A bound isn't a run's energy, but that of the next charge with a weakly bound carrier added. Counted from the valence-band top, the runs put the level (+1/−1) at 2.66 eV.", "With the Fermi level less than 1.03 eV above the valence-band top its energy is below zero, so it would form until it had pushed the Fermi level back.", "The remaining notes are on the crystal's structure and ground state.", "Learned potentials relaxed some other structures of this formula and put them higher, and DFT didn't calculate them, so one may still be lower."]}, "run_times": {"this_property": ["Our DFT code, r²SCAN single point, 5 runs: from 3 s (9 atoms, 80 k-points) to 32 s (54 atoms, 1 k-point, spin-polarised) on 4 vCPUs, summing to 1.7 min.", "Our DFT code, HSE06 single point with band energies (9 atoms, 80 k-points, bands at 1 k-point): 21 s on 16 vCPUs (AMD EPYC).", "Our DFT code, r²SCAN single point with band energies (9 atoms, 150 k-points, bands at 4 k-points): 7 s on 4 vCPUs (AMD EPYC).", "Our DFT code, r²SCAN DFPT Γ-point phonons, permittivity and Born charges with their ground state (9 atoms, 5×5×5 k-mesh, further k-points of its own for the field's response): 19 s on 16 vCPUs (AMD EPYC).", "pydefect, finite-size charge corrections, 10 runs: 2 to 3 s each on 4 vCPUs, summing to 23 s.", "Its runs, timed or not, include those on the perfect crystal, and any on an element, but not those behind its hull of competing phases."]}}